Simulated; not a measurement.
{"formula": "FrPbF3", "space_group": "R3c", "property": "spin–orbit splittings at the band edges", "method": {"name": "r²SCAN with spin–orbit coupling", "program": "dft", "known_error": "In our tests on 11 semiconductors with no atom heavier than tellurium, r²SCAN's split-off energies were typically 5% under the measured ones (in Carrier and Wei, arXiv:cond-mat/0403409), while its gaps are usually too narrow, and its spin splittings have had only one test against measurement (Sakano et al., arXiv:1205.3005)."}, "notes": ["The bands, and so the gap, were made self-consistent with spin–orbit coupling, with no atom moved.", "Coordinates of k are in the reciprocal axes of the conventional cell.", "The remaining notes are on the crystal's structure and ground state.", "Nearly all the compounds of Fr from which the hull is built are copies of like elements' compounds, so a missing competing phase is likelier than usual.", "Without spin–orbit coupling, the gap in r²SCAN of a halide of Tl or Pb is typically about 10% too narrow.", "With spin–orbit coupling a gap in r²SCAN is usually too narrow, so it needn't be nearer the real one than the gap without."], "structure": {"cell": {"a": 6.931, "c": 16.369}, "sites": [["Fr", "6a", 0, 0, 0], ["Pb", "6a", 0, 0, 0.2488], ["F", "18b", 0.0332, 0.4797, 0.005]], "relaxed_in": "r²SCAN", "starting_structure": "a guess, made by putting other elements into another crystal's structure, with its cell estimated from like compounds, by learned potentials and a fit to DFT's volumes"}, "values": {"r²SCAN_gap_without_the_coupling_eV": 3.82, "r²SCAN_gap_with_the_coupling_eV": 2.78, "valence_top_at": "near k = (0.03, 0.01, 0)", "conduction_bottom_at": "near k = (0.06, 0.03, 0)", "valence_spin_splitting_meV": 30, "valence_spin_splitting_coefficient_α_eV_Å": 0.45, "conduction_spin_splitting_meV": 230, "conduction_spin_splitting_coefficient_α_eV_Å": 1.4}, "ground_state": {"method": "r²SCAN", "program": "dft", "energy_above_hull_meV_per_atom": 0, "magnetic_order": "none"}, "notes_on_the_results": {"notes": ["Without the coupling, the conduction edge at Γ has three levels within 186 meV. With it, the second pair of levels there lies 1.36 eV higher than the first, and the third 1.44 eV higher. The closest fit to one threefold level has a split-off energy of 1.39 eV. That doesn't count as a value, since without the coupling another level lies 1.56 eV higher, and the coupling here may be strong enough to mingle the two.", "Without the coupling, the valence edge isn't a threefold level that lies clear of the other bands, so it gets no split-off energy.", "Spins at the valence edge: the band's two branches lie 30 meV apart. The edge lies 0.034 Å⁻¹ from Γ, where time reversal makes them meet, and 7.5 meV higher than the band there. Near Γ they part by 2αk, with a linear coefficient α of 0.45 eV Å across [0 0 1] and next to nothing along it. The spins circle round the point at right angles to k, in Rashba's pattern. Their component along any one axis makes up at most 50% of their squared length, with each direction of k weighted by its splitting squared. Rashba's pattern makes up 100% of the spins' squared length, with the same weights.", "Spins at the conduction edge: the band's two branches lie 230 meV apart. The edge lies 0.087 Å⁻¹ from Γ, where time reversal makes them meet, and 62 meV lower than the band there. Near Γ they part by 2αk, with a linear coefficient α of 1.40 eV Å across [0 0 1] and next to nothing along it. The spins circle round the point at right angles to k, in Rashba's pattern. Their component along any one axis makes up at most 50% of their squared length, with each direction of k weighted by its splitting squared. Rashba's pattern makes up 100% of the spins' squared length, with the same weights."]}, "run_times": {"this_property": ["r²SCAN+SOC single point with band energies (10 atoms, 50 k-points, with a search for the band edges over many further k-points): 3.2 min on 16 vCPUs (Intel Xeon)."]}}